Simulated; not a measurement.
{"formula": "Sc6Ru5Ge", "space_group": "Immm", "property": "optical response and colour of a metal", "method": {"name": "r²SCAN", "program": "dft", "known_error": "In our tests on 21 metals, its reflectance near 633 nm missed the measured one by 4 percentage points in the median, but by 19 to 28 in copper, TiN and AuAl₂, and in an earlier test by 38 in VN."}, "notes": ["The spectrum is that of independent particles, without local fields or spin–orbit coupling. The free electrons' damping isn't calculated, but taken as 0.1 eV. The transitions between bands are smeared by 0.1 eV, and their lifetimes, which would smooth peaks and dips, are left out.", "A reflectance is a flat surface's at normal incidence, and the colour is that of its mirror reflection in daylight. They and ε are means over polarisations. The film is free-standing and has that mean ε, and the sunlight is AM1.5G. The sphere is far smaller than the wavelength, and a value for a range is a mean over photon energy. The dip is the lowest clear local minimum from 390 to 750 nm, and its place is only rough.", "The lowest plasmon is taken as the first energy at which ε₁ rises through zero with an ε₂ under 2, or under 5 if that zero is sharp. The strongest peak of energy loss can lie far higher. Over 8 eV ε₁ often grazes zero, so the plasmon can be many eV wide, and another zero could have counted. Its energy hasn't been tested against measurement."], "structure": {"cell": {"a": 4.519, "b": 6.507, "c": 13.556}, "sites": [["Sc", "4g", 0, 0.2351, 0], ["Sc", "8l", 0, 0.2572, 0.3288], ["Ru", "2b", 0, 0.5, 0.5], ["Ru", "4i", 0, 0, 0.1675], ["Ru", "4j", 0.5, 0, 0.3377], ["Ge", "2c", 0.5, 0.5, 0]], "relaxed_in": "r²SCAN", "starting_structure": "a calculated one from the Alexandria database"}, "values": {"unscreened_plasma_energy_of_free_electrons_eV": 4.01, "least_unscreened_plasma_energy_over_polarisations_eV": 2.86, "polarisation_of_plasmon_and_onset": "along b", "lowest_plasmon_eV": 13.06, "interband_onset_eV": null, "reflectance_percent": {"450 nm": 40, "550 nm": 46, "633 nm": 47, "650 nm": 49}, "permittivity_at_633_nm": {"ε1": 0.51, "ε2": 14}, "dip_in_reflectance": {"wavelength_nm": 450, "reflectance_percent": 40}, "interband_ε2": {"0.5 eV": 100, "0.75 eV": 67, "1 eV": 33, "1.25 eV": 23, "1.5 eV": 18, "2 eV": 14, "3 eV": 15, "5 eV": 12}, "colour_CIELAB": {"L*": 73, "a*": 0, "b*": 5, "C*": 5}, "sunlight_absorbed_by_an_opaque_piece_percent": 42, "daylight_through_a_10_nm_film_percent": 31, "width_of_hyperbolic_range_eV": 0.0, "absorption_of_a_small_sphere_in_water_um2_per_um3": {"400 to 700 nm": 15, "700 to 1350 nm": 6.4}, "mean_interband_ε2_from_800_to_2500_nm": 44}, "ground_state": {"method": "r²SCAN", "program": "dft", "energy_above_hull_meV_per_atom": 0, "magnetic_order": "none"}, "notes_on_the_results": {"notes": ["The free electrons' plasma energy is 4.01 eV (3.4 along a, 5.3 along b and 2.9 along c). The plasmon is given for light polarised along b, where the crystal conducts best. That polarisation's ε₁ first rises through zero at 1.62 eV, but with an ε₂ of 17 that is too damped to count as a plasmon. The lowest zero that is sharp, or has little loss, is the plasmon at 13.06 eV.", "Up to 8 eV, the mean ε₂ of the transitions between bands has a local peak of 20 at 4.0 eV. For light polarised along b, the ε₂ of the transitions between bands is already over 1 at 0.3 eV, the lowest energy that is looked at, so no onset is given. A clear window, in which it stays under 1 just above the plasmon, is looked for only where the plasmon lies under 5 eV.", "At 633 nm, depending on the polarisation, it reflects 44% along a, 52% along b and 47% along c, a contrast of 7 points by the unrounded values.", "Between 0.5 and 5 eV, a small sphere of it in water absorbs with its most prominent peak at 2.56 eV, where its cross-section for each volume is 16 μm² per μm³ and ε is 3.3 + 11i for the polarisation that absorbs most. By 5 eV that cross-section has risen further, to 45. The sphere's plasmon needs ε₁ near −3.5 and a small ε₂.", "From 1.63 eV to 1.94 eV, ε₁ is negative for one polarisation and positive for another, and that is the widest of several such stretches. But to count as hyperbolic it has to be larger in size than ε₂ in both, and no such range is 0.05 eV wide. Within that stretch it comes nearest at 1.92 eV, where ε is −0.70 + 12i along a, 0.25 + 18i along b and 0.72 + 14i along c."]}, "run_times": {"this_property": ["r²SCAN single point with independent-particle optics (12 atoms, 320 k-points, 160-point k-mesh for the optics, 196 bands, k·p interpolation between the k-points): 3.5 min on 4 vCPUs (AMD EPYC)."]}}